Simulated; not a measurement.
{"formula": "Y5Ir2Ga", "space_group": "I4/mcm", "property": "relaxed structure and formation energy", "method": {"name": "r²SCAN", "program": "dft", "known_error": "On alloys and other crystals with few anions or none in our tests, it missed measured formation enthalpies by 0.05 eV per atom and volumes by 1.5% on average. Its competing phases and elements may have used any of our builds. Put on one zero, their energies agreed within 0.13 meV per atom in nine of ten, but about one magnetic run in fifty ended in another state."}, "notes": ["A learned potential took the relaxation's first steps, and DFT finished it. No distortion of lower symmetry was looked for, except any that an order of spins or orbitals brings, so the crystal may be unstable against one.", "The values with spin–orbit coupling rest on a further run, with no atom moved and the spins started along c. All the others leave it out.", "The hull is built from a list of measured and predicted phases of these elements, in the same method. Most of those were relaxed by a learned potential and then loosely by DFT, which in a few left the potential's cell as it was.", "In our tests the cohesive energies of 22 transition metals missed by 0.4 eV per atom on average, and a compound carries its elements' errors in proportion.", "The states at the Fermi level are averaged over about 0.1 eV.", "A label such as Y1 counts that element's sites, in the structure's order.", "The formation energy is relative to hcp Y (ferromagnetic in r²SCAN, unlike the real metal; the moments lower that metal by about 40 meV per Y atom), fcc Ir and α-Ga.", "Our list of phases has no other structure of this formula, so none was compared."], "caution": "Some of these results are doubtful; see the notes after them.", "values": {"formation_energy_eV_per_atom": -0.732, "energy_above_hull_meV_per_atom": 33, "cohesive_energy_eV_per_atom": 5.44, "band_gap_eV": 0.0, "states_at_fermi_level_per_eV_per_atom": 0.86, "unenhanced_sommerfeld_coefficient_mJ_per_K2_per_mol_of_atoms": 2.02, "density_g_per_cm3": 7.6, "volume_Å3_per_atom": 24.55, "magnetic_order": "ferromagnetic", "kind_of_order_is_decided_in_this_method": false, "net_moment_μB_per_formula_unit": 0.46, "formation_energy_with_spin_orbit_eV_per_atom": -0.726, "band_gap_with_spin_orbit_eV": 0.0, "states_at_fermi_level_with_spin_orbit_per_eV_per_atom": 0.81, "dimensions_of_bonding": 3, "is_polar": false, "nearest_neighbours_Å": {"Y–Ir": 2.85, "Y–Ga": 3.24}, "neighbours": {"Y1": "4 Ir at 2.97 Å, 2 Ga at 3.33 Å and 8 Y at 3.42 Å", "Y2": "3 Ir (1 at 2.85 and 2 at 2.95 Å), 2 Ga at 3.24 Å and 5 Y at 3.42 to 3.68 Å", "Ir": "8 Y (2 at 2.85, 4 at 2.95 and 2 at 2.97 Å) and 1 Ir at 3.02 Å", "Ga": "10 Y (8 at 3.24 and 2 at 3.33 Å)"}, "lowest_mixture_of_other_formulas": [{"formula": "Y7Ir3", "space_group": "Pnma", "share_of_atoms": 0.417, "formation_energy_eV_per_atom": -0.713, "structure_is_by_analogy": true}, {"formula": "Y5Ir3", "space_group": "P4/ncc", "share_of_atoms": 0.333, "formation_energy_eV_per_atom": -0.832, "structure_is_from": "the Materials Project"}, {"formula": "YGa", "space_group": "Cmcm", "share_of_atoms": 0.25, "formation_energy_eV_per_atom": -0.764, "structure_is_from": "the Materials Project"}], "energy_above_that_mixture_meV_per_atom": 33}, "structure": {"cell": {"a": 7.683, "c": 13.311}, "sites": [["Y", "4c", 0, 0, 0], ["Y", "16l", 0.1611, 0.6611, 0.1383], ["Ir", "8h", 0.3612, 0.8612, 0], ["Ga", "4a", 0, 0, 0.25]], "relaxed_in": "r²SCAN", "before_relaxation": {"source": "a calculated one from the Alexandria database", "space_group": "I4/mcm", "cell": {"a": 7.722, "c": 13.343}, "sites": [["Y", "4c", 0, 0, 0], ["Y", "16l", 0.162, 0.662, 0.1383], ["Ir", "8h", 0.3628, 0.8628, 0], ["Ga", "4a", 0, 0, 0.25]]}}, "notes_on_the_results": {"notes": ["The relaxed crystal is itself among the listed phases, one from Alexandria.", "The magnetic order is undecided, since the lowest states are too close to rank with confidence. DFT often gives a metal weak moments that the real one lacks, so this one's may not be real."]}, "run_times": {"relaxation_and_ground_state": ["The learned potential PET-MAD, first guess at the structure, which DFT may not use (16 atoms): 12 s on 4 vCPUs (AMD EPYC).", "r²SCAN single point, 3 runs (16 atoms): from 10 s (5×5×5 k-mesh, light settings) to 35 s (3×3×3 k-mesh, spin-polarised) on 4 vCPUs, summing to 62 s.", "r²SCAN single point, 8 runs (16 atoms, spin-polarised): from 7 s to 2.7 min (both of those: 5×5×5 k-mesh, light settings) on 16 vCPUs, summing to 5.8 min.", "r²SCAN relaxation (16 atoms, 5×5×5 k-mesh, spin-polarised, 5 steps): 37 s on 16 vCPUs (Intel Xeon).", "r²SCAN single point with band energies (16 atoms, 245 k-points, bands at 70 k-points, spin-polarised): 35 s on 16 vCPUs (AMD EPYC).", "r²SCAN single point with density of states (16 atoms, 75 k-points, 600-point k-mesh for the density of states, spin-polarised): 16 s on 16 vCPUs (AMD EPYC).", "r²SCAN+SOC single point with density of states (16 atoms, 75 k-points, 600-point k-mesh for the density of states): 2.1 min on 16 vCPUs (Intel Xeon).", "Together these used 2.6 vCPU-hours."]}}